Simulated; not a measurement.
{"formula": "ErCr2Si2", "space_group": "I4/mmm", "property": "plasma frequency and Fermi velocity", "method": {"name": "r²SCAN", "program": "Our DFT code and BoltzTraP2 26.3.1", "known_error": "In our tests on 28 metals, its plasma frequencies missed the measured ones by 13% in the median and were mostly too high, most of all in the magnets Fe and FeSn, at 1.7 and 2.6 times the measured."}, "notes": ["BoltzTraP2 interpolated the bands from 264 irreducible k-points. The sums over the Fermi surface are at 300 K, without spin–orbit coupling. The plasma frequency is Drude's, unscreened. All electrons are taken to have one mean free path λ, which isn't calculated. Correlations that make electrons heavier are left out.", "These are the figures of the magnetic order that is given, and can change much with that order.", "The remaining notes are on the crystal's structure and ground state.", "Er is calculated as trivalent, with its 4f electrons held in the core, so their moment and levels are left out. Its PAW file is pslibrary's, regenerated with an added f projector that was set by agreement with VASP.", "r²SCAN can give a metal moments that are too large, or that the real one lacks, and can choose the wrong order.", "r²SCAN's large moments on Cr made several metals' volumes over 5% too large in our tests."], "structure": {"cell": {"a": 3.945, "c": 10.666}, "sites": [["Er", "2a", 0, 0, 0], ["Cr", "4d", 0, 0.5, 0.25], ["Si", "4e", 0, 0, 0.3892]], "relaxed_in": "r²SCAN", "starting_structure": "a calculated one from the Materials Project"}, "values": {"plasma_frequency_eV": 3.1, "rms_fermi_velocity_1e5_m_per_s": 3.69, "resistivity_times_mean_free_path_1e-16_ohm_m2": 20.8, "lowest_plasma_frequency_eV": 2.65, "highest_plasma_frequency_eV": 3.3, "resistivity_times_mean_free_path_along_best_axis_1e-16_ohm_m2": 18.9, "resistivity_times_mean_free_path_along_worst_axis_1e-16_ohm_m2": 26.0}, "ground_state": {"method": "r²SCAN", "program": "our DFT code", "energy_above_hull_meV_per_atom": 0, "magnetic_order_without_4f_moments": "antiferromagnetic"}, "notes_on_the_results": {"notes": ["The plasma frequency is 3.30 eV in the ab plane and 2.65 along c, with a root mean square of 3.10. On their own k-mesh, these sums have 0.45 states per eV and atom at the Fermi level.", "The resistivity times λ is 18.9 × 10⁻¹⁶ Ω m² in the ab plane and 26.0 along c, with a harmonic mean of 20.8."]}, "run_times": {"this_property": ["Our DFT code, r²SCAN single point with band energies (5 atoms, 1,125 k-points, bands at 89 k-points, spin-polarised): 26 s on 4 vCPUs (AMD EPYC).", "Our DFT code, r²SCAN single point with band energies, 2 runs (5 atoms, 1,125 k-points, spin-polarised): 15 s (bands at 320 k-points) and 17 s (bands at 264 k-points) on 16 vCPUs (AMD EPYC).", "BoltzTraP2, band interpolation and Boltzmann transport, 2 runs (5 atoms, 4 bands): 5 s (264 irreducible k-points) and 6 s (89 irreducible k-points) on 4 vCPUs (Intel Xeon).", "Together these used 11 vCPU-minutes."]}}